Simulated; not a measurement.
{"formula": "PdSn2", "space_group": "I4_1/acd", "property": "relaxed structure and ground state", "method": {"name": "vdW-DF2", "program": "VASP 6.6.1", "in_general": "The crystal is relaxed with density functional theory in VASP, a plane-wave PAW code, using vdW-DF2, a nonlocal van der Waals functional, with spin. DFT starts from a learned potential's guess (PET-MAD or PET-OMat) where that lies near the starting structure, and from the starting structure too where the guess goes far. A few collinear magnetic orders are tried wherever a moment survives, and the relaxation keeps the starting symmetry unless such an order lowers it. All this is at 0 K, for perfectly ordered crystals, without zero-point energy, spin–orbit coupling or a Hubbard U. VASP gives the energies, forces and stresses, and our own optimiser moves the atoms and the cell, with the stress corrected for the finite cutoff."}, "structure": {"origin_choice": 2, "cell": {"a": 6.86, "c": 25.981}, "sites": [["Pd", "16d", 0, 0.25, 0.3161], ["Sn", "16e", 0.2516, 0, 0.25], ["Sn", "16f", 0.1588, 0.4088, 0.125]], "relaxed_in": "vdW-DF2", "starting_structure": "a measured one from the Crystallography Open Database", "before_relaxation": {"space_group": "I4_1/acd", "origin_choice": 2, "cell": {"a": 6.491, "c": 24.353}, "sites": [["Pd", "16d", 0, 0.25, 0.3167], ["Sn", "16e", 0.2474, 0, 0.25], ["Sn", "16f", 0.1578, 0.4078, 0.125]]}}, "values": {"volume_Å3_per_atom": 25.48, "density_g_per_cm3": 7.47, "formation_energy_eV_per_atom": -0.211, "band_gap_eV": 0.0, "magnetic_order": "none"}, "measured": ["Measured at an unlisted temperature: a = 6.491 Å and c = 24.353 Å (Solid State Sciences 6, 147, 2004; COD 1536200). The relaxed volume is 19.2% larger. In the measured cell, the relaxed fractional coordinates put every atom within 0.03 Å of its measured place."], "notes_on_the_results": {"notes": ["Relaxed PdSn₂: space group I4_1/acd, 24 atoms in the primitive cell, 25.48 Å³ per atom, 7.47 g/cm³", "Neighbours: Pd has 8 Sn (2 at 2.97, 2 at 2.98 and 4 at 3.00 Å) and 1 Pd at 3.06 Å. Sn1 has 4 Pd (2 at 2.97 and 2 at 2.98 Å) and 6 Sn (2 at 3.36 and 4 at 3.43 Å). Sn2 has 4 Pd at 3.00 Å and 3 Sn (1 at 3.08 and 2 at 3.36 Å).", "Formation energy: −0.211 eV per atom, from fcc Pd (space group Fm-3m, ferromagnetic in vdW-DF2, unlike the real metal) and grey Sn (space group Fd-3m).", "Magnetism: no moments. No lower state came from starting with parallel spins.", "Band gap (vdW-DF2): none, so it is a metal. The density of states at the Fermi level, averaged over about 0.1 eV, is 0.44 per eV per atom."]}, "run_times": {"this_calculation": ["The learned potential PET-MAD, first guess at the structure, which DFT may not use (24 atoms): 11 s on 4 vCPUs (AMD EPYC).", "VASP, vdW-DF2 single point, 4 runs (24 atoms): from 2.4 min (9 k-points, spin-polarised, light settings) to 6.6 min (75 k-points, spin-polarised, light settings) on 32 vCPUs, summing to 20 min.", "The learned potential PET-OMat, finite-difference Hessian to precondition DFT's relaxation, 2 runs (24 atoms): 8 to 13 s each on 4 vCPUs (Intel Xeon).", "VASP, vdW-DF2 relaxation, 2 runs (24 atoms, 4 steps): 14 min (75 k-points) and 21 min (72 k-points) on 32 vCPUs (AMD EPYC).", "VASP, vdW-DF2 single point with band energies (24 atoms, 72 k-points, bands at 49 k-points): 25 min on 32 vCPUs (AMD EPYC).", "Together these used 43 vCPU-hours."]}}